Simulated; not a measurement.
{"material": "A free film of non-polar orthorhombic (Pbcn) HfO2 with (011) faces, 8 layers of cations thick, at its crystal's own lattice, with 2 × (H2O taken up) on each face of the cell", "series": ["A free film of non-polar orthorhombic (Pbcn) HfO2 with (011) faces, 8 layers of cations thick, at its crystal's own lattice, with both faces ended alike. What changes is the ending.", "A free film of HfO2 with faces that come from the fluorite cube's {110}, 8 layers of cations thick, at its crystal's own lattice, with 2 × (H2O taken up) on each face of the cell. What changes is the phase and its face.", "A free film of a compound in the phase non-polar orthorhombic (Pbcn) with (011) faces, 8 layers of cations thick, at its crystal's own lattice, with 2 × (H2O taken up) on each face of the cell. What changes is the compound.", "A free film of non-polar orthorhombic (Pbcn) HfO2 with (011) faces, 8 layers of cations thick, at its crystal's own lattice, with n × (H2O taken up) on each face of the cell. What changes is the number n."], "method": "Plane-wave PAW DFT in VASP 6.6.1, with static nuclei and a 600 eV cutoff, on a neutral periodic film of Hf16O36H8 with 14 Å of vacuum and a dipole correction. It was cut from the crystal's r²SCAN+rVV10 structure (indexed on a cell of 4.899, 5.708 and 5.204 Å at 90.0°, 90.0° and 90.0°), with a face of 4.899 × 7.725 Å at 90.0°. Energies are on a 2×1 k-mesh that is shifted off Γ. Levels are on a 2×2 one with Γ, which can miss a band's edge, and so are HSE06's energies, as differences from r²SCAN+rVV10's. One-shot HSE06 is HSE06's energy and levels on r²SCAN+rVV10's orbitals, without self-consistency. There is no vibrational energy, substrate or electrode. The learned potential PET-MAD, with an electrostatic term of ours, relaxed 1573 arrangements of a face on 3 cuts of the crystal, with the inside held, and then 96 whole films. It also relaxed 19 starts made from the forms that like films take at another thickness or strain, in a smaller cell or in a like compound. With steps from PET-MAD, r²SCAN+rVV10 relaxed 8 structures, and this is the lowest that keeps the phase. The others ended -0.17, -0.17, +0.40, +0.40, +0.40, +0.43 and +0.47 eV from it. No larger cell was searched, and no other phase unless this film or a like one fell into it. Every atom was free, with no symmetry. The other functionals' values are single points on that structure and on its crystal's. By our own marks, a film keeps its phase if at most a twentieth of its middle layers' bonds break, as few are new, and as vectors they lie within 0.35 Å of the crystal's on average. A bond that moves by over 1.2 Å counts as broken.", "known_errors": ["r²SCAN+rVV10's adsorption energies of water, with no vibrations, against 10 heats measured on oxides' powders: 39% off on average (our mark is 25%), and 10 are too large in size; the changes between them are 59% off (mark 50%), and 26 of 33 go the right way. This missed our marks.", "r²SCAN+rVV10's adsorption energies of water and ammonia, with no vibrations, against 6 from thermal desorption off single faces of TiO2 and MgO: 24% off on average (our mark is 25%), and 5 are too large in size; the changes between them are 40% off (mark 50%), and 6 of 6 go the right way. This met our marks.", "r²SCAN+rVV10's surface energies with water, against 7 measured on powders: 62% off on average (our mark is 25%), and 0 are too large in size; the changes between them are 92% off (mark 50%), and 13 of 17 go the right way. This missed our marks.", "The crystals' ionisation energies in HSE06, one-shot or self-consistent, against 9 from photoemission on oxides and GaN: 7% off on average (our mark is 10%), and 3 are too large in size; the changes between them are 71% off (mark 50%), and 24 of 27 go the right way. This missed our marks.", "A search with twice the effort, from another seed, found a lower form, by over 0.02 J/m², in 3 of 34 films with an ending or moved ions that keep their phase. The largest gain was 0.09 J/m², or 8% of their mean surface energy.", "The records give the forms so found, but a film with no such start may have missed as much.", "With hydrogen on the faces, the levels depend on which of several nearly tied arrangements is lowest. In 33 of our first 94 watered films with several forms, those within 0.1 eV of each other differed by over 0.5 eV in the vacuum's step, and by up to 1.9 eV, or 30% of an ionisation energy.", "In PBEsol, Quantum ESPRESSO's energies for each area differ from VASP's by 1.1% on average, in 82 of our bare films.", "On average over the 348 of our bare HfO2 films that had both, one-shot HSE06 differs from self-consistent HSE06 by 0.3% in the energy for each area, +0.05 eV (+0.6%) in the ionisation energy and +0.13 eV (+2.5%) in the gap.", "Another code, our DFT code, with its own PAW files, puts the polar, antipolar and tetragonal crystals' r²SCAN+rVV10 energies over the monoclinic's within 2.1 meV per cation of VASP's, and within 3.5%."], "doubts": ["Some of these results are doubtful; see the notes after them."], "thickness_at_the_crystal's_density_nm": 1.54, "r²SCAN+rVV10_phase": "Of the 66 bonds that its middle has as cut, it has broken 0, and it has made 0 new. As vectors they lie 0.14 Å from the crystal's. The coordination there is 5.8. So it keeps its phase. It is only metastable, as another film that was found lies 0.17 eV a cell (11 meV per cation) lower in r²SCAN+rVV10, at the same lattice. Of the 66 bonds that that one's middle has as cut, it has broken 0, and it has made 6 new. As vectors they lie 0.31 Å from the crystal's. The coordination there is 6.2. So it has left its phase, as it was cut. Of the compound's crystals that we calculated, each turned and strained to fit, the nearest to its middle is tetragonal (P4₂/nmc), with the atoms a root-mean-square 0.26 Å off, and the next is non-polar orthorhombic (Pbcn), at 0.31 Å. That is no close fit.", "energies": {"about": "The film's energy over that of its crystal and the gases, for the area of its two faces, so it's their mean. The cell takes up 4 H2O, as free molecules at 0 K.", "surface_energy_J_per_m2": {"r²SCAN+rVV10": 0.403, "r²SCAN": 0.325, "PBEsol": 0.227, "LDA": 0.061, "one-shot HSE06": 0.367, "spread_as_percent_of_the_main_value": 85}, "the_compound's_usual_phase": "monoclinic (P2₁/c)", "the_film's_energy_over_that_phase's_crystal_and_the_gases_meV_per_cation": {"r²SCAN+rVV10": 239.3, "r²SCAN": 188.6, "PBEsol": 200.1, "LDA": 202.7, "one-shot HSE06": 173.9}, "its_own_crystal's_part_of_that_meV_per_cation": {"r²SCAN+rVV10": 120.4, "r²SCAN": 92.7, "PBEsol": 133.1, "LDA": 184.9, "one-shot HSE06": 65.4}, "coverage": "5.28 × (H2O taken up) per nm²", "energy_of_the_change_from_the_bare_film_eV": {"for": "each (H2O taken up)", "r²SCAN+rVV10": -1.973, "r²SCAN": -1.81, "PBEsol": -1.739, "LDA": -2.151, "one-shot HSE06": -1.589, "methods_agree_on_the_sign": "yes"}}, "r²SCAN+rVV10_stress": {"about": "The film's stress beyond its crystal's, as the mean of its two faces. It's positive where a face would shrink, and x is along the cell's first axis.", "surface_stress_N_per_m": {"xx": -1.8, "yy": 1.44, "xy": 0.46}}, "levels_eV": {"the_top's_vacuum_over_the_bottom's": {"r²SCAN+rVV10": -0.92, "r²SCAN": -0.92, "PBEsol": -0.88, "LDA": -0.9}, "about_the_edges": "Against the vacuum beside each face. The film's own edges are its last filled and first empty levels, wherever in the film they lie. The crystal's edges are those of the bulk, placed by the mean potential at the middle layers' cations, so they leave out surface states and confinement.", "the_film's_own_edges": {"r²SCAN+rVV10": {"top": {"ionisation_energy": 6.11, "electron_affinity": 0.81}, "bottom": {"ionisation_energy": 7.03, "electron_affinity": 1.73}, "gap": 5.3}, "one-shot HSE06": {"top": {"ionisation_energy": 6.88, "electron_affinity": 0.54}, "bottom": {"ionisation_energy": 7.8, "electron_affinity": 1.46}, "gap": 6.34}}, "the_crystal's_edges": {"r²SCAN+rVV10": {"top": {"ionisation_energy": 6.3, "electron_affinity": 0.92}, "bottom": {"ionisation_energy": 7.22, "electron_affinity": 1.84}, "gap": 5.38}, "one-shot HSE06": {"top": {"ionisation_energy": 7.04, "electron_affinity": 0.44}, "bottom": {"ionisation_energy": 7.97, "electron_affinity": 1.37}, "gap": 6.6}}, "change_in_the_crystal's_ionisation_energy_from_the_bare_film_as_the_faces'_mean": {"r²SCAN+rVV10": -1.26, "one-shot HSE06": -1.26, "methods_agree_on_the_sign": "yes"}}, "r²SCAN+rVV10_structure": {"about": "Coordinations are Hoppe's effective ones, with their weighted bond lengths. An anion's charge is Bader's, with its hydrogens'. A face's anions are those down to 1.2 Å under its outer layer of cations. As cut, each layer has cations at more than one height, and the spacings are between the layers' mean heights, not between single planes.", "space_group_within_0.05_A": "P1", "its_cut_leaves_two_like_faces": true, "the_crystal": {"coordination": 5.9, "bond_A": 2.081, "bader_charge_e": 2.67, "anions": ["8 O on 3 cations at 2.09 Å, -1.33 e"]}, "layers_of_cations_from_the_top": {"coordination": [5.4, 6.2, 5.8, 5.8, 5.8, 5.8, 6.4, 5.2], "bond_A": [2.059, 2.106, 2.075, 2.082, 2.08, 2.078, 2.111, 2.053], "bader_charge_e": [2.64, 2.66, 2.66, 2.67, 2.67, 2.66, 2.68, 2.63]}, "spacings_between_them_A": [1.965, 1.926, 1.825, 1.954, 1.934, 1.672], "their_changes_from_the_crystal's_percent": [-17.2, 2.2, 0.2, -5.1, 1.6, 0.6, -13.1], "each_face's_anions_and_any_foreign_ones_inside": {"top": ["1 O on 2 cations at 1.96 Å, -1.25 e", "2 O on 3 cations at 2.11 Å, -1.34 e", "1 OH on 1 cation at 2.03 Å, -0.70 e", "3 OH on 2 cations at 2.16 Å, -0.68 e"], "bottom": ["1 O on 2 cations at 1.97 Å, -1.26 e", "2 O on 3 cations at 2.10 Å, -1.33 e", "1 OH on 1 cation at 1.99 Å, -0.67 e", "3 OH on 2 cations at 2.16 Å, -0.68 e"]}, "cell_A": [[4.899, 0.0, 0.0], [0.0, 7.725, 0.0], [0.0, 0.0, 32.9]], "fractional_positions": {"H": "0.3593 0.1759 0.7880; 0.0276 0.9074 0.7447; 0.0242 0.2196 0.7399; 0.6738 0.5876 0.7083; 0.5029 0.8278 0.2982; 0.2242 0.9777 0.2726; 0.9474 0.6202 0.2485; 0.7525 0.3943 0.2120", "O": "0.3232 0.1170 0.7629; 0.8665 0.8749 0.7295; 0.8710 0.2590 0.7229; 0.3572 0.8506 0.6971; 0.8102 0.5749 0.6874; 0.3492 0.2026 0.6743; 0.8023 0.0366 0.6592; 0.2319 0.5623 0.6488; 0.7360 0.3422 0.6220; 0.2332 0.9046 0.6152; 0.7731 0.7350 0.6100; 0.2491 0.2961 0.5957; 0.7578 0.0672 0.5698; 0.2630 0.6362 0.5556; 0.7140 0.4629 0.5479; 0.2269 0.0317 0.5351; 0.7259 0.7938 0.5166; 0.2243 0.3661 0.5003; 0.7766 0.1925 0.4919; 0.2728 0.7651 0.4747; 0.7744 0.5278 0.4561; 0.2885 0.0970 0.4428; 0.7389 0.9199 0.4361; 0.2438 0.4897 0.4216; 0.7550 0.2574 0.3969; 0.2234 0.8273 0.3800; 0.7633 0.6558 0.3763; 0.2778 0.2117 0.3663; 0.7678 0.9938 0.3412; 0.2057 0.5225 0.3338; 0.6773 0.3759 0.3174; 0.1977 0.9673 0.3016; 0.6129 0.7239 0.2946; 0.1688 0.2801 0.2715; 0.1016 0.6646 0.2645; 0.6627 0.4820 0.2276", "Hf": "0.5639 0.0529 0.7150; 0.0205 0.7995 0.6665; 0.0122 0.3493 0.6655; 0.5043 0.1009 0.6172; 0.4995 0.5434 0.6019; 0.9996 0.8370 0.5625; 0.9904 0.2682 0.5468; 0.4935 0.5662 0.5004; 0.5072 0.9929 0.4906; 0.0109 0.2906 0.4457; 0.0042 0.7211 0.4284; 0.5093 0.0145 0.3891; 0.5034 0.4519 0.3743; 0.9805 0.7510 0.3256; 0.9965 0.2085 0.3233; 0.4107 0.4818 0.2750"}}, "notes_on_the_results": {"doubts": ["The bare film that its change counts from lies on another cut of the crystal, so that change includes rearranging the film from one cut to the other.", "No barrier towards the lower film was calculated, so this one may only rest on a shoulder on the way there."]}, "run_times": ["a crystal's r²SCAN+rVV10 relaxation in VASP, with steps from PET-MAD, 3 runs (12 to 24 atoms): 415 to 482 s each on 16 vCPUs (AMD EPYC).", "a search of the faces with the learned potential PET-MAD, 9 runs (48 to 60 atoms): 201 to 598 s each on 16 vCPUs (AMD EPYC, Intel Xeon).", "a film's r²SCAN+rVV10 relaxation in VASP, with steps from PET-MAD, 12 runs (48 to 60 atoms): 292 to 2,120 s each on 16 vCPUs (AMD EPYC, Intel Xeon).", "relaxations with the learned potential PET-MAD, 9 runs (48 to 60 atoms): 28 to 74 s each on 8 vCPUs (AMD EPYC, Intel Xeon).", "a film's single points in VASP, in r²SCAN+rVV10, r²SCAN, PBEsol and the LDA, with Bader's charges by critic2, 2 runs (48 to 60 atoms): 553 to 854 s each on 16 vCPUs (AMD EPYC, Intel Xeon).", "a film's one-shot HSE06 single point in VASP, after one in r²SCAN+rVV10, 2 runs (48 to 60 atoms): 596 to 852 s each on 16 vCPUs (AMD EPYC, Intel Xeon).", "a crystal's single points in VASP, in r²SCAN+rVV10, r²SCAN, PBEsol and the LDA, with Bader's charges by critic2 (12 atoms): 131 s on 8 vCPUs (Intel Xeon).", "a crystal's one-shot HSE06 single point in VASP, after one in r²SCAN+rVV10, 3 runs (12 atoms): 89 to 192 s each on 8 vCPUs (AMD EPYC, Intel Xeon).", "a crystal's single points in VASP, in r²SCAN+rVV10, r²SCAN, PBEsol and the LDA, with Bader's charges by critic2, 2 runs (12 atoms): 176 to 228 s each on 16 vCPUs (AMD EPYC).", "a film's HSE06 single point in VASP, after one in r²SCAN+rVV10 (48 atoms): 6,754 s on 32 vCPUs (Intel Xeon).", "a crystal's HSE06 single point in VASP, after one in r²SCAN+rVV10 (12 atoms): 507 s on 16 vCPUs (Intel Xeon).", "a crystal's r²SCAN+rVV10 relaxation in VASP, with steps from PET-MAD, 6 runs (12 atoms): 264 to 519 s each on 8 vCPUs (AMD EPYC).", "a molecule's r²SCAN+rVV10 relaxation in VASP, and its single points in the other functionals (3 atoms): 457 s on 16 vCPUs (AMD EPYC)."]}